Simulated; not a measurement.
{"formula": "NbCoGe", "space_group": "Pnma", "property": "band gap", "method": {"name": "HSE06, without phonons or spin–orbit coupling", "program": "dft", "known_error": "In our tests HSE06 closed several narrow gaps, of up to 0.3 eV, and an optical one of 0.75 eV. A zero can also be false where the real crystal has a lower symmetry."}, "notes": ["The remaining notes are on the crystal's structure and ground state.", "A real form can lie above another if it is made at high pressure or temperature. DFT can also misrank two forms, as r²SCAN puts rutile above anatase, and hcp Co above bcc.", "r²SCAN puts the magnetic metals Cr, Fe and Co too low in energy beside many of their compounds, so one that has been made can seem unstable, most of all where that element is among its competing phases."], "caution": "Some of these results are doubtful; see the notes after them.", "structure": {"cell": {"a": 6.321, "b": 3.736, "c": 7.104}, "sites": [["Nb", "4c", 0.0196, 0.25, 0.185], ["Co", "4c", 0.1389, 0.25, 0.5632], ["Ge", "4c", 0.2694, 0.25, 0.883]], "relaxed_in": "r²SCAN", "starting_structure": "a calculated one from the Materials Project"}, "values": {"band_gap_eV": 0.0, "sizes_of_the_largest_moments_within_atomic_spheres_μB": {"Co": 1.54}}, "ground_state": {"method": "r²SCAN", "program": "dft", "energy_above_hull_meV_per_atom": 93, "band_gap_eV": 0.0, "magnetic_order": "antiferromagnetic", "kind_of_order_is_decided_in_this_method": false}, "notes_on_the_results": {"notes": ["The moments change markedly in HSE06: one on Co is 1.54 μB, against 0.55 μB in r²SCAN.", "The remaining notes are on the crystal's structure and ground state.", "The crystal lies 93 meV per atom above another structure of this formula, one built by analogy with a form of NbCoSn, in space group F-43m.", "The magnetic order is undecided, since the lowest states are too close to rank with confidence. DFT often gives a metal weak moments that the real one lacks, so this one's may not be real."]}, "run_times": {"this_property": ["HSE06 single point with band energies (24 atoms, 60 k-points, bands at 4 k-points, spin-polarised): 45 min on 32 vCPUs (AMD EPYC).", "HSE06 single point (24 atoms, 60 k-points, spin-polarised): 20 min on 32 vCPUs (AMD EPYC).", "Together these used 35 vCPU-hours."]}}